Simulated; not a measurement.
{"formula": "AcScF6", "space_group": "R-3", "property": "point defect", "of": {"defect": "Ni on Sc's site"}, "method": {"name": "r²SCAN supercell at one k-point, searched from several starting structures in PBEsol, corrected for its size, and set against HSE06's band edges", "program": "VASP 6.6.1, with our DFT code for the band edges and the permittivity, and pydefect 0.10.1 for the correction", "known_error": "Twenty-nine levels of Ti to Cu, nearly all in tetrahedral semiconductors, were 0.2 eV from measured ones on average, but both in gaps of over 3.5 eV were 0.8 too high; formation energies were 0.5 eV off for Schottky and Frenkel pairs, nearly all in halides, and a like calculation of neutral oxygen vacancies was 0.8 eV off."}, "notes": ["Charges from +1 to −3 were calculated, in a supercell of 48 atoms whose images lie 10.6 Å apart. There, at one mean-value k-point, away from Γ, VASP relaxed 20 defect structures with PBEsol, and then, with r²SCAN, the best at each charge that the defect held. A relaxation stops, often at its first step in the second functional, once it is predicted to gain under 4 meV more in the first or 8 meV in the second, and that gain is counted. One that runs out of steps may have up to 50 meV left. The size correction (after Kumagai and Oba) uses a static permittivity of 6.7 to 7.2 by axis.", "The band edges are HSE06's, by our DFT code, 9.0 eV apart. Aligned by the mean electrostatic potential, HSE06's valence-band top lies 1.04 eV below r²SCAN's, and its conduction-band bottom 0.19 eV above r²SCAN's, whose gap is 7.80 eV with the supercell's settings. These values leave out spin–orbit coupling, which narrows the ground state's gap by 0.09 eV. Unless it is said below, a deep level stays put while those edges move, so its depth changes by that edge's shift.", "Only the nearest neighbours are listed, so longer bonds may be left out.", "The remaining notes are on the crystal's structure and ground state.", "The gap of a halide in r²SCAN is typically 25 to 35% too narrow, by our tests."], "caution": "Some of these results are doubtful; see the notes after them.", "structure": {"cell": {"a": 6.074, "c": 15.434}, "sites": [["Sc", "3a", 0, 0, 0], ["Ac", "3b", 0, 0, 0.5], ["F", "18f", 0.0327, 0.4415, 0.7424]], "relaxed_in": "r²SCAN", "starting_structure": "a calculated one from the Alexandria database"}, "values": {"stable_charges": null, "transition_levels": null, "formation_energy_with_fermi_level_at_valence_band_top_eV": null, "formation_energy_with_fermi_level_in_mid_gap_eV": null}, "ground_state": {"method": "r²SCAN", "program": "our DFT code", "energy_above_hull_meV_per_atom": 115, "magnetic_order": "none"}, "notes_on_the_results": {"notes": ["The defect's levels aren't settled, since at a charge of −1, −2 and −3 a run didn't finish or didn't settle.", "The study goes on without counting those runs of the defect, so none of the numbers below is settled. That leaves no calculated state at a charge of −2 and −3, though one there may be stable. It may lie far lower, so any formation energy below may be far too high, and any charge beyond those that were calculated is a guess. As the Fermi level rises through the gap, the defect's charge goes from +1 to 0, then −1. (+1/0) lies 2.79 eV above the valence-band top and 6.25 eV below the conduction-band bottom. (0/−1) lies 3.78 eV above the valence-band top and 5.25 eV below the conduction-band bottom.", "At a charge of −1, with two unpaired electrons and 89% of the atoms' spin on one Ni, it has 6 F at 2.01 Å, where Sc had 6 F at 2.02 Å. At a charge of 0, with one unpaired electron and 80% of the atoms' spin on one Ni, it has 6 F at 1.82 to 1.98 Å, where Sc had 6 F at 2.02 Å. At a charge of +1, it has 6 F at 1.79 Å, where Sc had 6 F at 2.02 Å.", "Formation energy, not settled: −0.36 eV with the Fermi level in mid-gap (−2.42 eV at the valence-band top and −4.88 eV at the conduction-band bottom), under the conditions of growth that favour the defect most, with chemical potentials, counted from the elements at 0 K, of −4.59 eV for Ni and −13.75 eV for Sc, in equilibrium with F₂ gas at 1000 K and 1 bar, solid ScF₃ from the Materials Project and solid NiF₂ from the Materials Project. Where the energy is below zero, the defect would form until it had moved the Fermi level. These energies put the crystal 115 meV per atom above its competing phases of other formulas, so it is taken as level with them, which narrows the chemical potentials' range or fixes them.", "At a charge of 0 the defect can capture an electron from the conduction-band bottom, which frees 5.25 eV. Its luminescence isn't settled, since its levels aren't, so these numbers are only for information. The atoms then move, by 3.0 amu^½ Å in mass-weighted distance, and give 1.99 eV to phonons, so the emission peaks at 3.27 eV. Of that relaxation, 0.71 eV is the correction for the cell's size, mostly for the ions' polarisation beyond it. The motion and its forces are only those within the cell. By the forces that set off that motion, the phonons' mean energy is 69 meV, and so the Huang–Rhys factor is 29. That makes the band 0.87 eV wide at half its height in the cold, and 0.93 eV at 300 K. The two states' parabolas cross 1.3 eV up, which is the classical barrier to capture without light. Any error in HSE06's gap passes into these energies.", "At a charge of −1, −2 and −3 at least one starting structure didn't settle, or rearranged the whole cell, and is left out. Where Ni has a partly filled d or f shell, its levels are less sure, since r²SCAN misplaces such a shell. The spin isn't settled, since with three unpaired electrons the charge of 0 lies only about 0.11 eV higher than with one."]}, "run_times": {"this_property": ["Our DFT code, r²SCAN single point (8 atoms, 4×4×4 k-mesh): 4 s on 4 vCPUs (AMD EPYC).", "Our DFT code, HSE06 single point with band energies (8 atoms, 3×3×3 k-mesh, bands at 4 k-points): 77 s on 16 vCPUs (Intel Xeon).", "Our DFT code, r²SCAN single point with band energies (8 atoms, 5×5×5 k-mesh, bands at 4 k-points): 10 s on 4 vCPUs (AMD EPYC).", "Our DFT code, r²SCAN DFPT Γ-point phonons, permittivity and Born charges with their ground state (8 atoms, 4×4×4 k-mesh): 92 s on 16 vCPUs (Intel Xeon).", "pydefect, finite-size charge corrections, 12 runs: 1 to 3 s each on 4 vCPUs, summing to 21 s.", "Its runs, timed or not, include those on the perfect crystal, and any on an element, but not those behind its hull of competing phases."]}}